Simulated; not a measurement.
{"film": "amorphous Ga–Zn oxide (Ga:Zn = 1:5)", "defect": "one added H", "method": "Plane-wave PAW DFT in VASP 6.6.1, with the potentials In_d, Ga_d_GW, Zn, O and H, at 450 eV, in a periodic amorphous cell of about 72 metal atoms, made self-consistent at the one k-point (¼, ¼, ¼). Each run begins with a rough one in PBEsol, which in a charged cell gives a BRMIX warning, as it starts from neutral atoms. Every run is a single point at a structure that r²SCAN relaxed in our DFT code, in a cell that a learned potential had quenched. A defect's structure is a minimum from a search about one site. It needn't be the lowest there, nor its charge the stable one. The cell has one defect for about 100 O, and a uniform background cancels any charge. Its O are matched to the perfect film's by the least movement, which also names any vacant site, and a distance from the defect is from the nearest of that site and its H. r²SCAN and LAK are meta-GGAs, and HSE06 is a screened hybrid. A quadrupole coupling, as NMR sees it, is C_Q = eQV_zz/h, where V_zz is the largest principal value in size of the electric field gradient at the nucleus, with the atoms at rest and no spin. η is that tensor's asymmetry, from 0 to 1, and near 1 the sign of C_Q means little. Q is 2.85783 for ²H, −25.58 for ¹⁷O, 772 for ¹¹⁵In, 107 for ⁷¹Ga and 122 for ⁶⁷Zn, in mb (Pyykkö, Mol. Phys. 116, 1328, 2018), the last good to 8%. The cores are frozen, so their polarisation is left out. The atoms described are any H, any hydroxyl's O, the nearest metal to any H on metal and, where electrons are trapped, the nearby metal or pair of metals whose spheres gain most s electrons in r²SCAN. Beside an H, those must also match the metals that hold the electrons in our DFT code. If that leaves no O or no metal, the most changed one is added, which is that within 4 Å whose 1s level the defect moves most, up or down. In, Ga and Zn count as bonded to O within 2.65, 2.35 and 2.5 Å, and to H within 2.45, 2.2 and 2.25, and H to O within 1.3.", "film's_making": "The film is modelled by 7 cubic, periodic and stoichiometric cells of 150 atoms, with no surface and no hydrogen of their own. A learned potential cooled each from a melt, at 30 K/ps from 1,900 to 700 K, at no pressure. Most compositions were cooled more slowly, but those like this one then tend to crystallise. 1 more of this film's cells was dropped for beginning to crystallise. r²SCAN relaxed the cells to zero pressure, though a cube keeps a shear stress of about 1 GPa, and aged them: it put a vacancy (neutral, and +2) or a proton at each O, or a hydride beside each metal atom, relaxed, undid that and relaxed again, and kept any form that was over 0.04 eV lower with no O–O or metal–metal bond. A wider search can still find lower ones. A sputtered or ALD film isn't made so, and its structure may differ.", "known_errors": "Against PySCF's r²SCAN with all electrons in 11 small molecules, the gradients at In, Ga and Zn were on average 10 to 12% too small with the usual potentials, and 2 to 4% with semicore ones, which free the next s and p shells. With either they were about 4% too small at O, and 3% too large at H. In four cells of amorphous InGaZnO₄, semicore potentials raised In's by 10%, Ga's by 9% and Zn's by 4%. No value here is corrected for that. In five defects' cells with the usual potentials, a cutoff of 600 eV or four k-points moved an element's in r²SCAN by under 1% on average. No larger cell was tried, and no second code has repeated a film.", "lab_check": "Against seven measured couplings of Zn, Ga and O in crystalline oxides and hydroxides, r²SCAN's median miss was 20%, which misses our bar of 15%, LAK's 20% and HSE06's 18%. r²SCAN's were 20 to 26% too small at three Ga, 43% at the one Zn, and up to 17% too large at three O. With semicore potentials, which we tried afterwards, its median miss was 18%. We found none at In or H, or in a film.", "series": "Quadrupole couplings: added H atoms in amorphous Ga–Zn oxide (Ga:Zn = 1:5)", "cell": {"name": "cell 4, site 143", "atoms_with_no_defect": "Ga12 Zn60 O78", "side_Å": 12.46, "film's_density_g/cm³": 5.27}, "charge": "−1", "hydrogen_is": "a hydroxyl", "atoms_within_4_Å_of_the_defect_or_described_below,_by_their_numbers_in_this_cell,_xyz_in_Å": "H 150: 0.00 0.00 0.00; O 139: -0.04 -0.78 -0.65; O 110: 0.04 1.10 1.01; Zn 68: -1.83 -1.69 -0.15; Zn 33: -0.46 0.01 -2.46; Zn 34: 1.49 -2.09 -0.20; Zn 61: 0.77 0.06 2.52; Zn 15: 1.15 2.62 0.39; Ga 2: -1.29 1.75 2.10; O 105: 2.67 1.69 -0.47; O 99: 3.00 -1.08 -0.77; Zn 62: 2.70 0.36 -2.03; O 143: 1.21 0.73 -3.18; Zn 24: -1.49 -2.40 2.13; O 95: -3.43 -0.71 -0.55; O 108: 0.01 -1.60 3.16; O 129: -1.75 1.42 -2.81; O 145: -1.11 -1.71 -3.01; O 118: -2.92 0.94 1.96; O 113: 2.66 -0.44 2.46; Zn 59: 3.66 0.18 0.55; O 142: 0.29 3.53 -1.18; Zn 55: -3.30 0.77 -1.79; O 123: -0.26 1.43 3.62; Zn 64: -1.63 3.15 -1.69; O 103: 1.68 -3.30 1.41", "about_this_form": ["In r²SCAN this form's highest filled level lies over the conduction edge or within 0.3 eV of it, so in a larger cell the band may take its electrons.", "Its H is bonded as at charge +1, and metals nearby trap the two further electrons. Except in Ga-rich films with no In, such forms nearly always lie over their site's form at +1 in HSE06, even with the Fermi level at the conduction edge.", "The film doesn't go back once this defect is undone, so its changes include a lasting rearrangement."], "nuclei": [{"nucleus": "²H of atom 150", "is": "a hydroxyl's H", "neighbours_(and_how_many_O_each_metal_has)": "nearest O at 1.017 and 1.50 Å; its O has Zn at 2.02 Å (4 O), Zn at 2.06 Å (4 O), Zn at 2.07 Å (2 O)", "C_Q_MHz": {"r²SCAN": 0.156, "LAK": 0.152, "HSE06": 0.155}, "η": {"r²SCAN": 0.04, "LAK": 0.05, "HSE06": 0.05}}, {"nucleus": "¹⁷O of atom 139", "is": "a hydroxyl's O", "neighbours_(and_how_many_O_each_metal_has)": "Zn at 2.02 Å (4 O), Zn at 2.06 Å (4 O), Zn at 2.07 Å (2 O); H at 1.017 Å", "from_the_defect_Å": 1.02, "in_the_perfect_film": "Zn at 1.93 Å (4 O), Zn at 2.01 Å (5 O), Zn at 2.04 Å (4 O), Zn at 2.08 Å (4 O)", "moved_from_there_Å": 3.12, "in_the_perfect_film_in_r²SCAN": {"C_Q_MHz": 3.88, "η": 0.83}, "C_Q_MHz": {"r²SCAN": 2.66, "LAK": -2.81, "HSE06": 2.85}, "η": {"r²SCAN": 0.9, "LAK": 0.97, "HSE06": 0.88}}, {"nucleus": "⁶⁷Zn of atom 68", "is": "a metal with a share of the trapped electrons", "neighbours": "O at 1.92 and 2.07 Å; nearest metal Zn at 2.42 Å", "from_the_defect_Å": 2.49, "in_the_perfect_film": "O at 1.91, 1.93, 2.00 and 2.18 Å; nearest metal Zn at 2.78 Å", "moved_from_there_Å": 1.57, "s_electrons_gained_in_r²SCAN": 0.14, "in_the_perfect_film_in_r²SCAN": {"C_Q_MHz": 24.5, "η": 0.98}, "C_Q_MHz": {"r²SCAN": 36.9, "LAK": 37.4, "HSE06": 38.0}, "η": {"r²SCAN": 0.61, "LAK": 0.61, "HSE06": 0.64}}], "other_atoms_within_4_Å": {"columns": "the atom (and its neighbours), its distance from the defect in Å, C_Q in MHz in the perfect film in r²SCAN, the same here in r²SCAN, LAK and HSE06, and η here in r²SCAN", "rows": ["O 110 (GaZn2) 1.50 2.65 2.51 2.37 2.61 0.31", "Zn 33 (4 O, was 3 O) 2.50 58.6 19.5 19.8 19.7 0.54", "Zn 34 (4 O) 2.58 -27.6 -20.9 -21.2 -21.4 0.90", "Zn 61 (4 O) 2.63 27.0 25.0 25.4 25.3 0.43", "Zn 15 (4 O) 2.88 5.8 -7.6 -7.8 -8.0 0.79", "Ga 2 (4 O) 3.03 -15.5 -16.1 -16.0 -16.8 0.62", "O 105 (Zn4) 3.19 -1.60 -1.58 -1.48 -1.65 0.54", "O 99 (Zn4) 3.28 -2.28 1.52 1.56 1.54 0.53", "Zn 62 (4 O) 3.39 16.0 18.7 19.0 19.0 0.70", "O 143 (Zn4) 3.48 -2.86 -3.21 -3.09 -3.30 0.26", "Zn 24 (3 O) 3.54 56.8 14.0 13.9 13.8 0.82", "O 95 (GaZn2) 3.54 5.59 5.42 5.03 5.57 0.62", "O 108 (Zn4) 3.54 3.99 3.06 2.90 3.12 0.45", "O 129 (Zn4) 3.60 -2.26 -2.35 -2.25 -2.42 0.20", "O 145 (Zn3, was Zn4) 3.64 2.72 3.20 2.95 3.35 0.40", "O 118 (Ga2Zn) 3.64 5.30 5.32 5.02 5.51 0.52", "O 113 (GaZn3) 3.66 -2.73 -2.44 -2.21 -2.61 0.56", "Zn 59 (5 O) 3.70 -39.0 -35.4 -35.7 -37.0 0.52", "O 142 (Zn4) 3.74 -1.93 -2.07 -1.97 -2.10 0.52", "Zn 55 (4 O) 3.84 -16.1 -16.6 -16.8 -17.4 0.91", "O 123 (GaZn3) 3.90 2.73 -2.70 -2.60 -2.82 0.79", "Zn 64 (4 O) 3.93 -15.9 -14.6 -14.8 -15.4 0.63", "O 103 (Zn4) 3.97 2.63 4.50 4.27 4.62 0.30"]}, "run_times": ["r²SCAN ground state, with core levels and field gradients, in VASP, 2 runs (150 to 151 atoms): 489 to 501 s each on 16 vCPUs (AMD EPYC).", "LAK ground state, with core levels and field gradients, in VASP (151 atoms): 398 s on 16 vCPUs (Intel Xeon).", "HSE06 ground state, with core levels and field gradients, in VASP (151 atoms): 2,925 s on 16 vCPUs (AMD EPYC)."]}